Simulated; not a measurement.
{"formula": "TiMo2Se4S2", "space_group": "P3m1", "property": "orbital make-up of the electronic states", "method": {"name": "r²SCAN+rVV10, with Löwdin's projections of the states", "program": "our DFT code", "known_error": "In our tests on 61 crystals, our DFT code and VASP agreed within 0.05 eV on a centre and 1 point on a share nine times in ten, but another choice of orbitals often changes a share by 10 to 60% of itself, and typically moves a centre by 0.1 eV, or by 0.3 for an early metal's d and 0.7 for a metal's p."}, "notes": ["Our DFT code projects the states on free atoms' orbitals, made orthogonal by Löwdin's method, and our own script averages over energy, so counts and shares are approximate.", "A shell's centre is the mean energy of the middle 80% of its filled states, over all its element's atoms, and its marks are the means around their 10% and 90% points. Its count includes its share of the bonds, so a formally empty shell has one too.", "Energies are from the Fermi level, and states are counted down to −17 eV. A shell may have gaps between its marks, so its centre is a mean and needn't be a level. Weight in a distant band can pull a mark far out, and the centre too.", "Densities of states are of both spins, and are converged to about 5%, except beside narrow peaks and in dips. Those at the Fermi level are averaged over about 0.1 eV, so beside a steep edge they take in its tail.", "The rest of the states lies in shells that aren't named, such as most elements' outer s, or in no orbital, as between the atoms. Most metals' empty p shells aren't projected on, so their neighbours' counts and shares take in part of that weight.", "These states are calculated without spin–orbit coupling, which would split Se 4p."], "caution": "The crystal's structure or ground state is in some doubt; see the notes after the results.", "structure": {"cell": {"a": 3.315, "c": 19.614}, "sites": [["Ti", "1a", 0, 0, 0], ["Mo", "1a", 0, 0, 0.348], ["Mo", "1b", "1/3", "2/3", 0.6791], ["Se", "1a", 0, 0, 0.595], ["Se", "1a", 0, 0, 0.7635], ["Se", "1b", "1/3", "2/3", 0.2637], ["Se", "1b", "1/3", "2/3", 0.4322], ["S", "1b", "1/3", "2/3", 0.0764], ["S", "1b", "1/3", "2/3", 0.9233]], "relaxed_in": "r²SCAN+rVV10", "starting_structure": "a calculated one from the Alexandria database"}, "values": {"filled_shells": {"Ti 3d": {"electrons_per_atom": 2.7, "centre_eV": null, "lower_mark_eV": null, "upper_mark_eV": -1.5}, "Mo 4d": {"electrons_per_atom": 5.2, "centre_eV": -2.82, "lower_mark_eV": null, "upper_mark_eV": -0.7}, "Se 4p": {"electrons_per_atom": 4.2, "centre_eV": -3.32, "lower_mark_eV": -5.5, "upper_mark_eV": -1.2}, "S 3p": {"electrons_per_atom": 4.5, "centre_eV": -3.11, "lower_mark_eV": -5.0, "upper_mark_eV": -1.4}}, "states_at_the_fermi_level_per_eV_per_atom": 0.19, "mean_states_per_eV_per_atom_in_ranges_from_the_fermi_level": {"−1.5 to 0 eV": 0.54, "−0.3 to 0 eV": 0.092, "0 to 0.3 eV": 0.45, "0 to 1.5 eV": 0.18}, "shares_at_the_fermi_level_percent": {"Ti 3d": 68, "S 3p": 12, "Mo 4d": 8, "Se 4p": 5, "the rest": 7}, "states_at_the_fermi_level_per_eV_per_atom_of_its_element": {"Ti 3d": 1.15, "Mo 4d": 0.068, "Se 4p": 0.019, "S 3p": 0.1}}, "ground_state": {"method": "r²SCAN+rVV10", "program": "our DFT code", "energy_above_hull_meV_per_atom": 70, "magnetic_order": "none"}, "notes_on_the_results": {"notes": ["Part of Ti 3d lies far down, among the s bands, which pull its lower mark down to −8.2 eV, and can pull its centre too, which comes out at −3.15 eV, so neither is given as a value.", "Part of Mo 4d lies far down, among the s bands, which pull its lower mark down to −7.3 eV, so that isn't given as a value.", "Within 1.5 eV of the Fermi level the density of states, per eV and atom and averaged over about 0.1 eV, is highest (0.98) at −1.45 eV. Within 1.5 eV of the Fermi level it is lowest (0.040) at +1.15 eV.", "The remaining notes are on the crystal's structure and ground state.", "The ground state's bands, in r²SCAN+rVV10, touch or overlap only slightly, and that functional can close a real gap."]}, "run_times": {"this_property": ["Our DFT code, r²SCAN+rVV10 single point with density of states (9 atoms, 432 k-points, 2,116-point k-mesh for the density of states): 33 s on 16 vCPUs (AMD EPYC)."]}}